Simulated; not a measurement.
{"material": "amorphous Sb₅₄Te₄₆", "family": "infrared chalcogenide glasses", "design": {"base": "Sb", "second": "Te", "second_percent": 46, "third": null, "third_percent": 0, "fourth": null, "fourth_percent": 0}, "nominal_atomic_percent": {"Sb": 54.0, "Te": 46.0}, "method": "One cell of this glass, which learned potentials quenched from the melt and DFT then relaxed. One cell's values scatter about the glass's. The melts were cooled under a load, which was chosen to bring six trial glasses near their measured densities. So fast a quench leaves more disorder than a real glass has, and the composition may really crystallise or unmix. VASP then calculated the cells in r²SCAN+rVV10 at one k-point, without spin. A cell counts as relaxed if no force is over 0.15 eV/Å. A learned potential proposes how the ions follow a strain or a field, and directions in which it slides are pinned. That can leave one cell's modulus a fifth too high. The moduli are Voigt's averages, an upper bound. Neighbours are counted within 0.4 Å of the sum of their covalent radii but not across four-membered rings, and their means are over the atoms. The mean bond length averages each kind of bond's median. The formation energy is from the elements' crystals and molecules, whose runs had their own cutoff and k-meshes, with no correction. The electrons' responses are plain r²SCAN's. The spectrum is of independent electrons on a finer mesh, with the empty bands raised by HSE06's shift. Tauc's line is fitted where α is 100,000 to 400,000 per cm. The index is at 1550 nm, from that spectrum alone. The index leaves out the defects' absorption, below the Tauc gap or under 0.25 eV in r²SCAN. A nearly gapless cell's index can be a fifth from the others'.", "check_against_measurements": {"summary": "Against measurements on chalcogenide films and glasses, this method's mean error, and its root-mean-square error in a change, were: density 3% low and 4% (32 cases, and 1 with no value); Young's modulus 14% low and 20% (32 cases); index 7% high and 11% (18 cases); dielectric constant κ 4% high and 24% (8 cases, and 2 with no value); Tauc gap 22% low and 29% (27 cases). Over amorphous materials of all sorts, they were 1% high and 2% for 50 bond lengths, and 1% high and 13% for 53 coordination numbers. Between like materials the Tauc gap did no better than predicting no change. There were too few cases to judge dielectric constant κ. No formation energy or thermal conductivity was compared.", "properties": {"density": {"bar": "met", "least_change_taken_as_resolved": "10%"}, "Young's modulus": {"bar": "missed, with an error in a change of 20%, against a bar of 13% and 44% for predicting no change", "least_change_taken_as_resolved": "22%"}, "refractive index": {"bar": "missed, with an error in a change of 11%, against a bar of 3.5% and 22% for predicting no change", "least_change_taken_as_resolved": "13%"}, "mean bond length": {"bar": "missed, with an error in a change of 2.7% among films, against a bar of 2% and 22% for predicting no change", "least_change_taken_as_resolved": "4%"}, "mean coordination number": {"bar": "missed, with an error in a change of 13% (15% among films), against a bar of 10% and 69% for predicting no change", "least_change_taken_as_resolved": "17%"}}, "failed": {"Tauc gap, between like materials": "an error in a change of 29%, against a bar of 9% and 24% for predicting no change"}}, "atoms_in_the_cell": {"Sb": 54, "Te": 46}, "density_g_per_cm3": 5.891, "youngs_modulus_gpa": 20.927, "mean_coordination": 2.8, "mean_bond_length_angstrom": 2.921, "formation_energy_ev_per_atom": 0.036, "bulk_modulus_gpa": 18.536, "shear_modulus_gpa": 7.976, "failures": [], "structure_from_the_learned_potential": {"cubic_cell_side_angstrom": 14.945, "positions_angstrom": {"Sb": [[3.198, 12.167, 3.309], [5.251, 1.941, 10.1], [9.085, 7.818, 7.827], [0.081, 1.82, 9.66], [10.724, 11.934, 8.78], [6.433, 13.678, 13.745], [8.821, 4.45, 0.059], [5.014, 7.621, 8.107], [10.381, 13.689, 0.568], [3.043, 10.182, 10.596], [13.859, 2.855, 3.291], [9.729, 8.336, 13.991], [0.6, 7.243, 2.249], [9.004, 12.488, 13.231], [2.284, 4.578, 8.019], [0.625, 5.094, 4.203], [13.964, 7.57, 12.374], [14.08, 10.007, 10.7], [9.131, 1.191, 2.56], [3.478, 7.532, 2.668], [11.683, 4.931, 9.395], [0.855, 3.795, 11.634], [3.115, 13.366, 9.659], [2.043, 0.602, 5.727], [13.895, 1.172, 13.864], [11.167, 5.207, 4.548], [3.303, 7.403, 11.592], [2.824, 3.793, 2.82], [14.448, 13.059, 2.569], [13.044, 10.475, 2.715], [9.842, 9.755, 11.459], [3.51, 9.611, 4.641], [5.361, 2.345, 0.581], [8.893, 1.118, 9.888], [13.145, 8.202, 6.71], [6.039, 12.77, 1.696], [13.974, 4.389, 0.347], [13.359, 14.236, 6.37], [6.404, 6.361, 2.364], [14.748, 14.621, 11.534], [6.358, 10.031, 4.547], [4.096, 9.394, 0.575], [1.51, 8.139, 13.747], [5.599, 0.884, 4.57], [5.589, 8.152, 13.32], [8.698, 4.367, 5.693], [11.39, 2.133, 12.878], [12.539, 8.939, 14.46], [2.633, 1.048, 8.572], [7.164, 13.859, 7.292], [2.495, 14.066, 12.435], [13.111, 4.52, 12.547], [7.022, 10.723, 10.016], [11.025, 11.463, 4.495]], "Te": [[1.013, 11.008, 12.616], [6.706, 7.407, 5.737], [1.737, 5.336, 14.861], [10.416, 2.219, 5.189], [1.514, 11.472, 1.167], [14.38, 2.018, 6.041], [7.795, 1.084, 14.745], [4.415, 13.576, 6.051], [9.827, 5.834, 12.726], [10.388, 14.229, 11.49], [9.354, 6.424, 2.034], [7.351, 7.812, 10.228], [3.845, 3.154, 5.402], [1.193, 1.485, 2.282], [4.167, 14.924, 1.757], [12.625, 6.649, 1.403], [0.468, 12.506, 8.94], [14.943, 9.139, 4.487], [6.518, 13.886, 10.088], [7.8, 13.765, 3.795], [11.163, 2.897, 0.858], [8.62, 10.712, 7.336], [7.007, 3.161, 2.935], [13.025, 5.152, 6.849], [5.315, 11.018, 12.468], [6.774, 9.251, 1.771], [12.762, 11.227, 6.896], [2.508, 7.066, 6.614], [10.836, 8.183, 5.071], [6.82, 1.714, 7.091], [3.716, 1.738, 12.564], [0.798, 12.844, 5.259], [5.76, 5.514, 14.705], [10.233, 14.329, 7.421], [13.135, 13.478, 14.758], [11.895, 14.234, 3.926], [12.085, 11.241, 12.393], [8.962, 4.73, 8.512], [4.662, 4.702, 9.524], [7.535, 2.961, 11.603], [1.216, 9.808, 8.229], [11.485, 8.192, 9.546], [4.872, 10.472, 8.056], [11.733, 2.044, 9.721], [0.468, 5.951, 9.818], [9.989, 11.128, 1.563]]}}, "structure_relaxed_by_dft": {"cubic_cell_side_angstrom": 15.195, "positions_angstrom": {"Sb": [[3.235, 12.415, 3.37], [5.223, 2.033, 10.209], [9.225, 7.961, 7.968], [0.075, 1.936, 9.845], [10.878, 12.079, 8.954], [6.543, 13.862, 14.195], [8.982, 4.503, 0.164], [5.144, 7.592, 8.084], [10.571, 13.801, 0.55], [3.088, 10.369, 10.828], [14.277, 2.98, 3.275], [9.933, 8.363, 14.17], [0.643, 7.424, 2.366], [9.099, 12.69, 13.481], [2.122, 4.691, 7.943], [0.745, 5.215, 4.284], [14.248, 7.677, 12.57], [14.241, 10.161, 10.962], [9.394, 1.284, 2.517], [3.526, 7.841, 2.712], [11.791, 5.023, 9.592], [1.026, 3.929, 11.737], [3.144, 13.609, 9.825], [2.206, 0.579, 5.758], [14.123, 1.078, 14.043], [11.296, 5.326, 4.731], [3.314, 7.647, 12.006], [3.009, 3.882, 3.014], [14.682, 13.226, 2.5], [13.282, 10.63, 2.828], [10.008, 9.764, 11.627], [3.644, 9.865, 4.728], [5.595, 2.348, 0.725], [8.891, 1.064, 10.171], [13.275, 8.609, 6.736], [6.062, 12.744, 1.818], [14.422, 4.457, 0.288], [13.59, 14.699, 6.254], [6.418, 6.466, 2.327], [14.846, 14.911, 11.6], [6.575, 10.147, 4.617], [4.133, 9.703, 0.638], [1.447, 8.477, 14.064], [5.815, 0.736, 4.617], [5.616, 8.412, 13.648], [8.824, 4.388, 5.828], [11.662, 2.201, 13.101], [12.757, 8.965, 14.687], [2.557, 0.982, 8.689], [7.348, 13.957, 7.493], [2.355, 14.377, 12.534], [13.521, 4.479, 12.766], [7.138, 10.781, 10.188], [11.237, 11.744, 4.53]], "Te": [[1.032, 11.238, 12.769], [6.897, 7.489, 5.747], [1.784, 5.645, 0.061], [10.594, 2.321, 5.243], [1.591, 11.728, 1.152], [14.728, 2.118, 6.018], [7.967, 1.08, 14.957], [4.461, 13.802, 6.056], [10.042, 5.819, 13.053], [10.464, 14.551, 11.852], [9.331, 6.559, 2.1], [7.476, 7.871, 10.327], [4.018, 3.12, 5.548], [1.411, 1.596, 2.35], [4.334, 0.018, 1.794], [12.885, 6.598, 1.219], [0.603, 12.677, 8.968], [0.021, 9.407, 4.665], [6.697, 14.059, 10.268], [7.862, 13.88, 3.737], [11.326, 2.954, 1.06], [8.797, 10.838, 7.512], [7.237, 3.214, 2.965], [13.031, 5.316, 7.02], [5.447, 11.275, 12.667], [6.942, 9.5, 1.879], [12.961, 11.549, 7.069], [2.638, 7.165, 6.622], [10.961, 8.433, 5.128], [7.084, 1.563, 7.112], [3.763, 1.663, 12.647], [0.711, 13.177, 5.213], [5.917, 5.646, 14.898], [10.244, 14.501, 7.654], [13.299, 13.605, 14.906], [12.128, 14.534, 3.858], [12.136, 11.353, 12.636], [9.098, 4.82, 8.681], [4.346, 4.751, 9.69], [7.478, 3.0, 11.797], [1.219, 9.932, 8.553], [11.639, 8.33, 9.752], [4.992, 10.45, 8.22], [11.809, 2.092, 10.054], [0.338, 5.974, 9.847], [10.278, 11.245, 1.644]]}}, "run_times": ["melt and quench on a learned NEP in LAMMPS, and an anneal on PET-MAD-S 1.6, 6 runs (100 atoms): 1,356 to 1,401 s each on 4 vCPUs (AMD EPYC).", "r²SCAN+rVV10 relaxation in VASP, 6 runs (100 atoms): 674 to 987 s each on 16 vCPUs (AMD EPYC).", "a step, with no result, 4 runs: 146 to 13,767 s each on 16 vCPUs (AMD EPYC).", "r²SCAN+rVV10 elastic constants in VASP, 5 runs (100 atoms): 805 to 1,894 s each on 16 vCPUs (AMD EPYC, Intel Xeon).", "HSE06 levels in VASP, 4 runs (100 atoms): 196 to 232 s each on 16 vCPUs (AMD EPYC, Intel Xeon).", "r²SCAN optical spectrum in VASP, 4 runs (100 atoms): 551 to 899 s each on 16 vCPUs (AMD EPYC, Intel Xeon).", "r²SCAN+rVV10 elastic constants in VASP, with no result: 1,271 s on 16 vCPUs (AMD EPYC)."]}